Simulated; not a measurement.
{"formula": "PdRhTiSe4", "space_group": "Cm", "property": "orbital make-up of the electronic states", "method": {"name": "r²SCAN, with Löwdin's projections of the states", "program": "our DFT code", "known_error": "In our tests on 61 crystals, our DFT code and VASP agreed within 0.05 eV on a centre and 1 point on a share nine times in ten, but another choice of orbitals often changes a share by 10 to 60% of itself, and typically moves a centre by 0.1 eV, or by 0.3 for an early metal's d and 0.7 for a metal's p."}, "notes": ["Our DFT code projects the states on free atoms' orbitals, made orthogonal by Löwdin's method, and our own script averages over energy, so counts and shares are approximate.", "A shell's centre is the mean energy of the middle 80% of its filled states, over all its element's atoms, and its marks are the means around their 10% and 90% points. Its count includes its share of the bonds, so a formally empty shell has one too.", "Energies are from the Fermi level, and states are counted down to −12 eV, or −17 for Ti 3d and Se 4p. A shell may have gaps between its marks, so its centre is a mean and needn't be a level. Weight in a distant band can pull a mark far out, and the centre too.", "Densities of states are of both spins, and are converged to about 5%, except beside narrow peaks and in dips. Those at the Fermi level are averaged over about 0.1 eV, so beside a steep edge they take in its tail.", "The rest of the states lies in shells that aren't named, such as most elements' outer s, or in no orbital, as between the atoms. Most metals' empty p shells aren't projected on, so their neighbours' counts and shares take in part of that weight.", "These states are calculated without spin–orbit coupling, which would split Se 4p."], "structure": {"cell": {"a": 13.457, "b": 3.64, "c": 6.16, "beta": 115.98}, "sites": [["Pd", "2a", 0, 0, 0], ["Rh", "2a", 0.2617, 0, 0.3017], ["Ti", "2a", 0.7513, 0, 0.696], ["Se", "2a", 0.1187, 0, 0.4617], ["Se", "2a", 0.3574, 0, 0.0249], ["Se", "2a", 0.6499, 0, 0.0024], ["Se", "2a", 0.8913, 0, 0.5456]], "relaxed_in": "r²SCAN", "starting_structure": "a calculated one from the Open Quantum Materials Database"}, "values": {"filled_shells": {"Pd 4d": {"electrons_per_atom": 9.1, "centre_eV": -2.83, "lower_mark_eV": -5.0, "upper_mark_eV": -1.0}, "Rh 4d": {"electrons_per_atom": 8.0, "centre_eV": -3.04, "lower_mark_eV": -5.3, "upper_mark_eV": -1.2}, "Ti 3d": {"electrons_per_atom": 2.8, "centre_eV": -2.74, "lower_mark_eV": -7.2, "upper_mark_eV": -0.5}, "Se 4p": {"electrons_per_atom": 4.4, "centre_eV": -3.89, "lower_mark_eV": -5.9, "upper_mark_eV": -1.2}}, "states_at_the_fermi_level_per_eV_per_atom": 0.52, "mean_states_per_eV_per_atom_in_ranges_from_the_fermi_level": {"−1.5 to 0 eV": 0.55, "−0.3 to 0 eV": 0.43, "0 to 0.3 eV": 0.4, "0 to 1.5 eV": 0.59}, "shares_at_the_fermi_level_percent": {"Se 4p": 36, "Pd 4d": 23, "Ti 3d": 22, "Rh 4d": 13, "the rest": 7}, "states_at_the_fermi_level_per_eV_per_atom_of_its_element": {"Pd 4d": 0.84, "Rh 4d": 0.47, "Ti 3d": 0.8, "Se 4p": 0.33}}, "ground_state": {"method": "r²SCAN", "program": "our DFT code", "energy_above_hull_meV_per_atom": 10, "magnetic_order": "none"}, "notes_on_the_results": {"notes": ["Within 1.5 eV of the Fermi level the density of states, per eV and atom and averaged over about 0.1 eV, is highest (1.00) at the upper end of that range. Within 1.5 eV of the Fermi level it is lowest (0.21) at +0.35 eV."]}, "run_times": {"this_property": ["Our DFT code, r²SCAN single point with density of states (7 atoms, 700 k-points, 4,332-point k-mesh for the density of states): 92 s on 16 vCPUs (AMD EPYC)."]}}